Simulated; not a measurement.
{"material": "amorphous Si₂Ta₂O₉ on SiGe₃", "family": "amorphous insulators on silicon, germanium and other cubic channels", "design": {"channel": "SiGe3", "host": "Ta", "guest": "Si", "share": 0.5, "nitrogen": 0}, "what": "one periodic stack of amorphous Si₂Ta₂O₉ and SiGe₃(001), with two interfaces", "formula": "Ta20Ge64O106Si44", "method": "A stack is periodic, with two abrupt interfaces on SiGe₃(001), and has no native oxide, interlayer, hydrogen or fixed charge. The insulator has just enough extra anions to take the electrons of the faces' cut bonds. The channel is an unstrained, ordered cell of eight atoms, and not a random alloy. The insulator was melted and quenched between the faces by the learned potential PET-MAD, with every mass set to 25 u, under restraints that keep the channel whole, its back bonds free of anions, the anions apart and the film unpolarised. Then r²SCAN relaxed it for up to about eight steps at one k-point, with the channel's inner planes held, and lined up the two sides by the potentials at their atoms. The insulator's edges are medians over 6 cells of the glass alone, which PET-MAD quenched and r²SCAN relaxed. They are from PBE0 with 1/ε∞ of exact exchange, in one snapshot of PET-MAD's zero-point and 300 K vibrations. The channel's edges are HSE06's at r²SCAN's lattice, with the valence edge raised as spin–orbit coupling raises r²SCAN's. The code is our DFT code, but for the channel's lattice and spin–orbit shift and the glass's ε∞, which are VASP's.", "check_against_measurements": {"summary": "This method failed its check, against internal photoemission from one group on 12 channels and photoemission from seven groups on silicon. Between channels, a change in the insulator's conduction edge over the channel's valence edge was 0.68 eV off (root mean square), where 0.5 was allowed and predicting no change gives 0.70. A change of insulator was 0.69 eV off for electrons, against 0.64, and 0.87 for holes, against 0.92. Without silica, both were about twice as far off as predicting no change. Against internal photoemission, the conduction edges of insulators other than silica lay 0.5 eV too low on silicon, on average, and 0.5 eV too high on germanium. Barriers for holes were 0.7 eV too high on average, and Al₂O₃'s and HfO₂'s on silicon 0.9 to 2.3 eV too high. Nine of the alloy channels weren't compared, SiGe among them. The channel's gap, which the barrier for electrons subtracts, is unchecked, as are the density, the permittivity and the bonds.", "properties": {}}, "caveats": ["The potential feels no long-range field, and it sets where the ions near the interface end up, and so the interface's dipole. Melting eight pairs again in r²SCAN moved their mean barriers by up to 0.7 eV, and the standard errors leave that out.", "A stack has a gap if r²SCAN gives it over 0.3 eV at its one k-point. The others are averaged in, and the mean is unsound if they are the majority.", "By our own rule, a cell is partly crystallised if its cations' strongest Bragg peak is over half a perfect crystal's. Glassy ones have 0.15 to 0.4 of it, and some lie between.", "The hybrid's gaps of these glasses can miss those of real films by about 2 eV either way. Silica's is 9.9 eV against a measured 8.9 (Afanas'ev and Stesmans, 2000)."], "this_stack": {"electron_barrier_ev": 1.457, "hole_barrier_ev": 4.483, "r2scan_gap_at_one_k_point_ev": 1.304}, "mean_of_all_stacks": {"electron_barrier_ev": 1.589, "hole_barrier_ev": 4.35, "percent_with_a_gap": 100.0}, "partly_crystallised": false, "strongest_bragg_peak_of_the_cations": 0.21, "mean_atom_of_the_channel_faces": {"bonds_to_insulator_anions": 2.062, "bonds_to_insulator_cations": 0.0, "bonds_along_the_face": 0.0, "share_with_under_four_bonds": 0.0}, "largest_force_left_ev_angstrom": 0.142, "quench_ps": 13.8, "structure_from_learned_potential": {"lattice_angstrom": [[11.229, 0.0, 0.0], [0.0, 11.229, 0.0], [0.0, 0.0, 32.866]], "sites_fractional": [["Ge", 0.0106, 0.0102, 0.4157], ["Ge", 0.2593, 0.2685, 0.4236], ["Ge", 0.0303, 0.532, 0.4299], ["Ge", 0.2413, 0.7515, 0.4206], ["Ge", 0.5141, 0.0252, 0.4251], ["Ge", 0.7309, 0.2332, 0.4233], ["Ge", 0.5122, 0.5414, 0.4263], ["Ge", 0.7362, 0.7453, 0.4283], ["Ge", 0.3715, 0.1263, 0.3822], ["Ge", 0.3773, 0.6345, 0.3794], ["Ge", 0.8672, 0.1277, 0.3791], ["Ge", 0.8754, 0.6271, 0.3872], ["Si", 0.1274, 0.3888, 0.3837], ["Si", 0.1324, 0.8827, 0.377], ["Si", 0.623, 0.3879, 0.3875], ["Si", 0.629, 0.8837, 0.3848], ["Si", 0.2545, 0.0041, 0.3392], ["Si", 0.252, 0.5032, 0.3411], ["Si", 0.7481, 0.998, 0.3403], ["Si", 0.7512, 0.5008, 0.3442], ["Ge", 0.0037, 0.2572, 0.3425], ["Ge", 0.0001, 0.7508, 0.342], ["Ge", 0.5031, 0.2581, 0.3435], ["Ge", 0.5073, 0.7599, 0.3411], ["Ge", 0.1264, 0.1236, 0.299], ["Ge", 0.3736, 0.3764, 0.299], ["Ge", 0.1264, 0.6236, 0.299], ["Ge", 0.3736, 0.8764, 0.299], ["Ge", 0.6264, 0.1236, 0.299], ["Ge", 0.8736, 0.3764, 0.299], ["Ge", 0.6264, 0.6236, 0.299], ["Ge", 0.8736, 0.8764, 0.299], ["Ge", 0.0014, 0.9986, 0.2553], ["Ge", 0.2486, 0.2514, 0.2553], ["Ge", 0.0014, 0.4986, 0.2553], ["Ge", 0.2486, 0.7514, 0.2553], ["Ge", 0.5014, 0.9986, 0.2553], ["Ge", 0.7486, 0.2514, 0.2553], ["Ge", 0.5014, 0.4986, 0.2553], ["Ge", 0.7486, 0.7514, 0.2553], ["Ge", 0.3736, 0.1236, 0.2126], ["Ge", 0.3736, 0.6236, 0.2126], ["Ge", 0.8736, 0.1236, 0.2126], ["Ge", 0.8736, 0.6236, 0.2126], ["Si", 0.1264, 0.3764, 0.2126], ["Si", 0.1264, 0.8764, 0.2126], ["Si", 0.6264, 0.3764, 0.2126], ["Si", 0.6264, 0.8764, 0.2126], ["Si", 0.2486, 0.9986, 0.1708], ["Si", 0.2486, 0.4986, 0.1708], ["Si", 0.7486, 0.9986, 0.1708], ["Si", 0.7486, 0.4986, 0.1708], ["Ge", 0.0014, 0.2514, 0.1708], ["Ge", 0.0014, 0.7514, 0.1708], ["Ge", 0.5014, 0.2514, 0.1708], ["Ge", 0.5014, 0.7514, 0.1708], ["Ge", 0.1264, 0.1236, 0.1281], ["Ge", 0.3736, 0.3764, 0.1281], ["Ge", 0.1264, 0.6236, 0.1281], ["Ge", 0.3736, 0.8764, 0.1281], ["Ge", 0.6264, 0.1236, 0.1281], ["Ge", 0.8736, 0.3764, 0.1281], ["Ge", 0.6264, 0.6236, 0.1281], ["Ge", 0.8736, 0.8764, 0.1281], ["Ge", 0.995, 0.0026, 0.0832], ["Ge", 0.2583, 0.241, 0.0849], ["Ge", 0.0063, 0.5007, 0.0836], ["Ge", 0.2488, 0.7499, 0.0818], ["Ge", 0.5084, 0.9929, 0.0835], ["Ge", 0.749, 0.2465, 0.0812], ["Ge", 0.5023, 0.501, 0.083], ["Ge", 0.7453, 0.7528, 0.0857], ["Ge", 0.3851, 0.1158, 0.0397], ["Ge", 0.3748, 0.6202, 0.0377], ["Ge", 0.8629, 0.107, 0.034], ["Ge", 0.8715, 0.6317, 0.0435], ["Si", 0.1393, 0.3691, 0.0451], ["Si", 0.1233, 0.8854, 0.0419], ["Si", 0.6356, 0.3852, 0.0399], ["Si", 0.6434, 0.8841, 0.0409], ["Si", 0.2406, 0.0087, 0.9996], ["Si", 0.281, 0.4549, 0.0008], ["Si", 0.8015, 0.9965, 0.9702], ["Si", 0.7907, 0.4815, 0.001], ["Ge", 0.9945, 0.2637, 0.0037], ["Ge", 0.9767, 0.7794, 0.0009], ["Ge", 0.5001, 0.2676, 0.999], ["Ge", 0.5229, 0.7455, 0.0007], ["O", 0.6188, 0.8161, 0.7427], ["O", 0.9169, 0.0305, 0.8404], ["O", 0.4048, 0.4136, 0.8915], ["Ta", 0.7802, 0.4767, 0.7391], ["Ta", 0.3624, 0.4133, 0.4978], ["O", 0.5384, 0.3844, 0.6725], ["O", 0.2258, 0.8062, 0.655], ["O", 0.0089, 0.5027, 0.4821], ["O", 0.3483, 0.2974, 0.5418], ["Ta", 0.1065, 0.4894, 0.7151], ["O", 0.2861, 0.8149, 0.467], ["O", 0.8201, 0.2569, 0.4665], ["O", 0.996, 0.7678, 0.6857], ["O", 0.1978, 0.4903, 0.9625], ["O", 0.0965, 0.4466, 0.7779], ["O", 0.0516, 0.8379, 0.6018], ["O", 0.4641, 0.0198, 0.9271], ["Ta", 0.1033, 0.5774, 0.925], ["Si", 0.6105, 0.9914, 0.8326], ["O", 0.221, 0.6712, 0.9039], ["Ta", 0.6194, 0.0887, 0.9228], ["Ta", 0.8838, 0.4525, 0.5902], ["O", 0.3709, 0.6043, 0.648], ["O", 0.4615, 0.678, 0.7825], ["O", 0.053, 0.9546, 0.7838], ["O", 0.7551, 0.5318, 0.685], ["Si", 0.8757, 0.8947, 0.4914], ["O", 0.1979, 0.6175, 0.7422], ["O", 0.706, 0.4751, 0.5866], ["Si", 0.9761, 0.714, 0.8541], ["Ta", 0.9986, 0.3032, 0.7727], ["Ta", 0.4463, 0.8394, 0.7587], ["O", 0.0896, 0.2228, 0.8145], ["O", 0.8944, 0.8856, 0.969], ["O", 0.65, 0.6902, 0.8306], ["Ta", 0.2654, 0.3593, 0.868], ["O", 0.0107, 0.1741, 0.5144], ["O", 0.9687, 0.6181, 0.8896], ["O", 0.5742, 0.2245, 0.9512], ["O", 0.6637, 0.8983, 0.8669], ["O", 0.0548, 0.5516, 0.6673], ["O", 0.7103, 0.2062, 0.6505], ["O", 0.8243, 0.3444, 0.5444], ["Ta", 0.8766, 0.0104, 0.7827], ["O", 0.0709, 0.0602, 0.9083], ["Ta", 0.3216, 0.9294, 0.5075], ["O", 0.8898, 0.3803, 0.0014], ["Ta", 0.8333, 0.1808, 0.5192], ["O", 0.2747, 0.8762, 0.7619], ["O", 0.628, 0.6388, 0.4409], ["O", 0.3883, 0.1082, 0.5865], ["O", 0.9105, 0.3541, 0.6297], ["Si", 0.6826, 0.6009, 0.9361], ["O", 0.1305, 0.4451, 0.8856], ["O", 0.6725, 0.9813, 0.6885], ["Si", 0.3587, 0.7523, 0.6605], ["Ta", 0.7843, 0.0669, 0.6273], ["O", 0.3885, 0.3427, 0.4448], ["O", 0.8843, 0.6126, 0.6163], ["O", 0.932, 0.5597, 0.7294], ["Ta", 0.6409, 0.3544, 0.5536], ["O", 0.1245, 0.9733, 0.7054], ["O", 0.5976, 0.105, 0.8643], ["O", 0.9107, 0.1541, 0.7595], ["O", 0.6649, 0.2003, 0.5286], ["O", 0.0321, 0.6531, 0.8138], ["O", 0.8121, 0.0212, 0.4994], ["O", 0.1755, 0.1203, 0.9769], ["O", 0.0644, 0.8253, 0.8668], ["Si", 0.497, 0.5159, 0.8762], ["Si", 0.3971, 0.2507, 0.5848], ["O", 0.2654, 0.4232, 0.698], ["O", 0.1008, 0.1191, 0.4406], ["O", 0.5357, 0.4918, 0.8293], ["O", 0.4438, 0.9875, 0.4703], ["O", 0.7149, 0.0232, 0.7992], ["Si", 0.1253, 0.1731, 0.9342], ["O", 0.8611, 0.3884, 0.7835], ["O", 0.4614, 0.9885, 0.731], ["O", 0.5353, 0.2895, 0.5922], ["Si", 0.3195, 0.7276, 0.873], ["O", 0.262, 0.7238, 0.8281], ["O", 0.8523, 0.7784, 0.8432], ["O", 0.2245, 0.2311, 0.9045], ["O", 0.843, 0.1201, 0.5797], ["O", 0.9196, 0.9898, 0.6487], ["O", 0.6203, 0.1326, 0.4396], ["O", 0.0435, 0.6837, 0.9642], ["Si", 0.0876, 0.5347, 0.5233], ["O", 0.1962, 0.8655, 0.5407], ["O", 0.4114, 0.7639, 0.7052], ["O", 0.223, 0.1071, 0.7622], ["Si", 0.129, 0.1611, 0.4882], ["Ta", 0.0672, 0.9872, 0.8578], ["Si", 0.6362, 0.2787, 0.6858], ["Ta", 0.4837, 0.9677, 0.6021], ["O", 0.7955, 0.0883, 0.9303], ["O", 0.199, 0.2854, 0.4758], ["O", 0.4676, 0.7907, 0.9521], ["O", 0.5014, 0.9289, 0.8086], ["O", 0.8387, 0.905, 0.7399], ["O", 0.3839, 0.3672, 0.9825], ["O", 0.9549, 0.8629, 0.5304], ["O", 0.4399, 0.8206, 0.6259], ["O", 0.0355, 0.3282, 0.7175], ["Ta", 0.384, 0.4418, 0.6605], ["O", 0.4363, 0.6464, 0.8766], ["O", 0.4397, 0.9107, 0.5485], ["O", 0.7795, 0.7936, 0.4776], ["O", 0.3143, 0.2504, 0.8247], ["O", 0.0311, 0.4573, 0.5596], ["O", 0.3326, 0.3371, 0.6202], ["Si", 0.0701, 0.8074, 0.5538], ["O", 0.7259, 0.7113, 0.9082], ["O", 0.1359, 0.646, 0.4362], ["O", 0.0258, 0.2654, 0.9491], ["O", 0.2787, 0.9205, 0.9626], ["O", 0.6197, 0.6363, 0.9785], ["O", 0.7917, 0.521, 0.9528], ["Si", 0.2202, 0.1554, 0.8085], ["Si", 0.1708, 0.9715, 0.7524], ["Ta", 0.8847, 0.6361, 0.6717], ["O", 0.4197, 0.5535, 0.4698], ["O", 0.652, 0.9809, 0.6025], ["Si", 0.7229, 0.8603, 0.7136], ["O", 0.6058, 0.5135, 0.9072], ["O", 0.7272, 0.329, 0.7194], ["O", 0.3457, 0.8604, 0.8881], ["O", 0.9626, 0.9051, 0.4516], ["Si", 0.5394, 0.0466, 0.6968], ["O", 0.0757, 0.6712, 0.5379], ["Si", 0.5715, 0.6065, 0.8016], ["Ta", 0.0697, 0.8831, 0.6584], ["O", 0.7705, 0.7649, 0.6804], ["O", 0.4712, 0.0446, 0.654], ["Si", 0.3923, 0.8983, 0.9333], ["O", 0.2309, 0.0715, 0.5045], ["Si", 0.7204, 0.7673, 0.8634], ["O", 0.5564, 0.1836, 0.7096], ["O", 0.6588, 0.5559, 0.7655], ["O", 0.6586, 0.9645, 0.9645], ["Ta", 0.1852, 0.5981, 0.7988], ["O", 0.5307, 0.4221, 0.5183], ["O", 0.2158, 0.0399, 0.8383], ["O", 0.2279, 0.5022, 0.5148], ["O", 0.2768, 0.483, 0.8248]]}, "structure_after_r2scan": {"lattice_angstrom": [[11.229, 0.0, 0.0], [0.0, 11.229, 0.0], [0.0, 0.0, 32.866]], "sites_fractional": [["Ge", 0.0116, 0.0062, 0.4165], ["Ge", 0.2602, 0.2642, 0.4211], ["Ge", 0.0309, 0.5299, 0.4313], ["Ge", 0.2364, 0.7461, 0.4212], ["Ge", 0.516, 0.0237, 0.4261], ["Ge", 0.729, 0.2295, 0.4226], ["Ge", 0.5114, 0.5395, 0.428], ["Ge", 0.7306, 0.7383, 0.4284], ["Ge", 0.3723, 0.1201, 0.3824], ["Ge", 0.3755, 0.6308, 0.381], ["Ge", 0.8664, 0.1223, 0.3799], ["Ge", 0.8738, 0.623, 0.3884], ["Si", 0.127, 0.3877, 0.3844], ["Si", 0.1316, 0.8794, 0.3777], ["Si", 0.6224, 0.3866, 0.3886], ["Si", 0.6267, 0.8799, 0.3859], ["Si", 0.2527, 0.0011, 0.3389], ["Si", 0.2505, 0.5021, 0.3409], ["Si", 0.7457, 0.9948, 0.3404], ["Si", 0.7499, 0.4989, 0.3439], ["Ge", 0.003, 0.2552, 0.3426], ["Ge", 0.998, 0.7484, 0.3422], ["Ge", 0.5026, 0.2569, 0.3435], ["Ge", 0.5045, 0.7576, 0.3413], ["Ge", 0.1264, 0.1236, 0.299], ["Ge", 0.3736, 0.3764, 0.299], ["Ge", 0.1264, 0.6236, 0.299], ["Ge", 0.3736, 0.8764, 0.299], ["Ge", 0.6264, 0.1236, 0.299], ["Ge", 0.8736, 0.3764, 0.299], ["Ge", 0.6264, 0.6236, 0.299], ["Ge", 0.8736, 0.8764, 0.299], ["Ge", 0.0014, 0.9986, 0.2553], ["Ge", 0.2486, 0.2514, 0.2553], ["Ge", 0.0014, 0.4986, 0.2553], ["Ge", 0.2486, 0.7514, 0.2553], ["Ge", 0.5014, 0.9986, 0.2553], ["Ge", 0.7486, 0.2514, 0.2553], ["Ge", 0.5014, 0.4986, 0.2553], ["Ge", 0.7486, 0.7514, 0.2553], ["Ge", 0.3736, 0.1236, 0.2126], ["Ge", 0.3736, 0.6236, 0.2126], ["Ge", 0.8736, 0.1236, 0.2126], ["Ge", 0.8736, 0.6236, 0.2126], ["Si", 0.1264, 0.3764, 0.2126], ["Si", 0.1264, 0.8764, 0.2126], ["Si", 0.6264, 0.3764, 0.2126], ["Si", 0.6264, 0.8764, 0.2126], ["Si", 0.2486, 0.9986, 0.1708], ["Si", 0.2486, 0.4986, 0.1708], ["Si", 0.7486, 0.9986, 0.1708], ["Si", 0.7486, 0.4986, 0.1708], ["Ge", 0.0014, 0.2514, 0.1708], ["Ge", 0.0014, 0.7514, 0.1708], ["Ge", 0.5014, 0.2514, 0.1708], ["Ge", 0.5014, 0.7514, 0.1708], ["Ge", 0.1264, 0.1236, 0.1281], ["Ge", 0.3736, 0.3764, 0.1281], ["Ge", 0.1264, 0.6236, 0.1281], ["Ge", 0.3736, 0.8764, 0.1281], ["Ge", 0.6264, 0.1236, 0.1281], ["Ge", 0.8736, 0.3764, 0.1281], ["Ge", 0.6264, 0.6236, 0.1281], ["Ge", 0.8736, 0.8764, 0.1281], ["Ge", 0.9935, 0.0027, 0.0843], ["Ge", 0.2592, 0.2393, 0.0865], ["Ge", 0.0046, 0.5004, 0.0848], ["Ge", 0.2473, 0.7492, 0.083], ["Ge", 0.5112, 0.9902, 0.0843], ["Ge", 0.7492, 0.2457, 0.0827], ["Ge", 0.5009, 0.5014, 0.0835], ["Ge", 0.7437, 0.753, 0.0863], ["Ge", 0.3836, 0.1116, 0.042], ["Ge", 0.3692, 0.6195, 0.0385], ["Ge", 0.8605, 0.1083, 0.0361], ["Ge", 0.8676, 0.6281, 0.0447], ["Si", 0.1361, 0.3659, 0.0481], ["Si", 0.1172, 0.8793, 0.0432], ["Si", 0.6308, 0.379, 0.0413], ["Si", 0.6423, 0.8811, 0.0397], ["Si", 0.2387, 0.0025, 0.0036], ["Si", 0.2724, 0.4546, 0.0046], ["Si", 0.7685, 0.9783, 0.9814], ["Si", 0.785, 0.4753, 0.0038], ["Ge", 0.9908, 0.2621, 0.0082], ["Ge", 0.9688, 0.7743, 0.0022], ["Ge", 0.4905, 0.2641, 0.0016], ["Ge", 0.516, 0.7421, 0.0015], ["O", 0.6142, 0.8031, 0.7431], ["O", 0.9231, 0.0177, 0.8423], ["O", 0.3832, 0.4065, 0.8941], ["Ta", 0.7675, 0.4671, 0.7377], ["Ta", 0.3566, 0.3993, 0.4961], ["O", 0.5314, 0.3727, 0.6713], ["O", 0.2225, 0.792, 0.6561], ["O", 0.0067, 0.4958, 0.4837], ["O", 0.3454, 0.2815, 0.5403], ["Ta", 0.1027, 0.4756, 0.7132], ["O", 0.2915, 0.8105, 0.4667], ["O", 0.82, 0.2525, 0.4664], ["O", 0.9901, 0.7576, 0.6849], ["O", 0.1851, 0.4903, 0.9671], ["O", 0.0845, 0.4395, 0.7757], ["O", 0.0525, 0.8264, 0.6017], ["O", 0.4502, 0.008, 0.9246], ["Ta", 0.0857, 0.562, 0.9273], ["Si", 0.6071, 0.9751, 0.8347], ["O", 0.2044, 0.648, 0.9031], ["Ta", 0.6071, 0.079, 0.9251], ["Ta", 0.874, 0.4445, 0.59], ["O", 0.3665, 0.5926, 0.6482], ["O", 0.453, 0.6667, 0.7837], ["O", 0.0449, 0.9315, 0.7801], ["O", 0.7386, 0.5322, 0.6856], ["Si", 0.8831, 0.887, 0.4911], ["O", 0.1884, 0.606, 0.7408], ["O", 0.6961, 0.4604, 0.587], ["Si", 0.9647, 0.6981, 0.8551], ["Ta", 0.9886, 0.2927, 0.7712], ["Ta", 0.4428, 0.8287, 0.7587], ["O", 0.0805, 0.2244, 0.8154], ["O", 0.8719, 0.8756, 0.9748], ["O", 0.6405, 0.6697, 0.8323], ["Ta", 0.2469, 0.3453, 0.8702], ["O", 0.0148, 0.1756, 0.5154], ["O", 0.9553, 0.5985, 0.8891], ["O", 0.5537, 0.2131, 0.9537], ["O", 0.6511, 0.8781, 0.8691], ["O", 0.0464, 0.5414, 0.6668], ["O", 0.7053, 0.1937, 0.6488], ["O", 0.8217, 0.3363, 0.5443], ["Ta", 0.8776, 0.9921, 0.7834], ["O", 0.0595, 0.0438, 0.9175], ["Ta", 0.3216, 0.9255, 0.5064], ["O", 0.8961, 0.3872, 0.0049], ["Ta", 0.837, 0.1755, 0.5172], ["O", 0.271, 0.8669, 0.7624], ["O", 0.6213, 0.639, 0.4467], ["O", 0.3803, 0.094, 0.5875], ["O", 0.898, 0.3521, 0.6315], ["Si", 0.6693, 0.5866, 0.9383], ["O", 0.1119, 0.4222, 0.891], ["O", 0.6656, 0.9717, 0.6894], ["Si", 0.356, 0.7401, 0.6602], ["Ta", 0.7833, 0.0563, 0.6254], ["O", 0.3909, 0.3331, 0.4431], ["O", 0.872, 0.6061, 0.6159], ["O", 0.9207, 0.5462, 0.7277], ["Ta", 0.6359, 0.3398, 0.5522], ["O", 0.1243, 0.9641, 0.704], ["O", 0.5969, 0.0899, 0.8655], ["O", 0.9048, 0.1395, 0.7616], ["O", 0.6678, 0.1859, 0.5294], ["O", 0.0215, 0.6434, 0.8138], ["O", 0.8218, 0.0152, 0.4991], ["O", 0.1756, 0.1173, 0.982], ["O", 0.0517, 0.8069, 0.8708], ["Si", 0.4783, 0.5061, 0.8788], ["Si", 0.392, 0.2361, 0.5833], ["O", 0.2614, 0.4098, 0.6972], ["O", 0.097, 0.1223, 0.4403], ["O", 0.5161, 0.4792, 0.8319], ["O", 0.447, 0.9882, 0.4724], ["O", 0.7183, 0.0001, 0.8032], ["Si", 0.1183, 0.1627, 0.9395], ["O", 0.8516, 0.3771, 0.7817], ["O", 0.4598, 0.9803, 0.7327], ["O", 0.5306, 0.273, 0.5912], ["Si", 0.3016, 0.714, 0.8743], ["O", 0.2502, 0.7116, 0.8284], ["O", 0.8414, 0.7641, 0.8444], ["O", 0.2131, 0.2147, 0.9071], ["O", 0.8457, 0.1121, 0.5794], ["O", 0.9163, 0.979, 0.6487], ["O", 0.6194, 0.1324, 0.4421], ["O", 0.0268, 0.6798, 0.9629], ["Si", 0.0864, 0.5255, 0.5244], ["O", 0.1935, 0.8646, 0.5404], ["O", 0.408, 0.7539, 0.7052], ["O", 0.2084, 0.0948, 0.7646], ["Si", 0.1301, 0.1596, 0.4874], ["Ta", 0.0598, 0.9713, 0.867], ["Si", 0.631, 0.2672, 0.6833], ["Ta", 0.4806, 0.9546, 0.6014], ["O", 0.7738, 0.0819, 0.943], ["O", 0.2035, 0.2824, 0.4749], ["O", 0.4542, 0.7774, 0.9524], ["O", 0.498, 0.9156, 0.8095], ["O", 0.8315, 0.8932, 0.7401], ["O", 0.3747, 0.3662, 0.9866], ["O", 0.9498, 0.8471, 0.5322], ["O", 0.438, 0.8075, 0.6258], ["O", 0.0312, 0.3147, 0.7165], ["Ta", 0.3778, 0.4289, 0.6584], ["O", 0.4223, 0.6388, 0.8785], ["O", 0.4374, 0.8984, 0.5487], ["O", 0.786, 0.7911, 0.4757], ["O", 0.3026, 0.235, 0.8278], ["O", 0.0248, 0.4551, 0.5619], ["O", 0.3266, 0.3233, 0.6187], ["Si", 0.0717, 0.7992, 0.5531], ["O", 0.7177, 0.6921, 0.9093], ["O", 0.1322, 0.6461, 0.4417], ["O", 0.0198, 0.2564, 0.9538], ["O", 0.2748, 0.9143, 0.9666], ["O", 0.6134, 0.6302, 0.9808], ["O", 0.7768, 0.5039, 0.9548], ["Si", 0.2045, 0.1455, 0.8104], ["Si", 0.1641, 0.9584, 0.7516], ["Ta", 0.8758, 0.6278, 0.6712], ["O", 0.413, 0.5429, 0.4708], ["O", 0.6493, 0.9696, 0.6027], ["Si", 0.7161, 0.8511, 0.7133], ["O", 0.585, 0.5018, 0.9109], ["O", 0.7237, 0.319, 0.7163], ["O", 0.3171, 0.8467, 0.8916], ["O", 0.9835, 0.9034, 0.4561], ["Si", 0.5326, 0.0358, 0.6964], ["O", 0.0844, 0.6623, 0.5396], ["Si", 0.5589, 0.5897, 0.8031], ["Ta", 0.0669, 0.8717, 0.6576], ["O", 0.765, 0.7588, 0.6797], ["O", 0.4618, 0.0282, 0.6544], ["Si", 0.3805, 0.8875, 0.9343], ["O", 0.2297, 0.0671, 0.5032], ["Si", 0.7099, 0.7489, 0.8647], ["O", 0.5514, 0.1737, 0.708], ["O", 0.6448, 0.5337, 0.7679], ["O", 0.6315, 0.9457, 0.9631], ["Ta", 0.173, 0.5883, 0.7977], ["O", 0.5266, 0.4045, 0.5167], ["O", 0.1937, 0.0311, 0.841], ["O", 0.2252, 0.4863, 0.5176], ["O", 0.2512, 0.4708, 0.8274]]}, "definitions": "The barrier for holes is the channel's valence edge less the insulator's, and that for electrons is the insulator's conduction edge less the channel's. By our own rule, the glass's valence edge passes over one filled level for every 20 anions, which in oxides usually puts it 0.2 to 0.7 eV under the highest, and with nitrogen can put it further. Its conduction edge passes over up to as many empty levels that are spread over fewer than ten atoms.", "run_times": ["r²SCAN and HSE06 on the channel's crystal in our DFT code (8 atoms): 227 s on 16 vCPUs (AMD EPYC).", "melt, quench and vibrations of the glass with PET-MAD, 6 runs (104 atoms): 1,718 to 2,191 s each on 4 vCPUs (AMD EPYC).", "r²SCAN relaxation of the glass in our DFT code, 6 runs (104 atoms): 182 to 539 s each on 16 vCPUs (AMD EPYC, Intel Xeon).", "levels of the glass in our DFT code, once with HSE06 and twice with dielectric-dependent PBE0, 6 runs (104 atoms): 229 to 577 s each on 16 vCPUs (AMD EPYC, Intel Xeon).", "melt and quench of the insulator on the channel with PET-MAD, 10 runs (234 atoms): 808 to 2,080 s each on 16 vCPUs (AMD EPYC).", "r²SCAN relaxation of the stack in our DFT code, 10 runs (234 atoms): 269 to 484 s each on 16 vCPUs (AMD EPYC, Intel Xeon)."]}